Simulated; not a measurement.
{"formula": "Sm(HSeO3)(SeO3)·2H2O", "space_group": "P2_12_12_1", "property": "refractive index and optical absorption", "method": {"name": "r²SCAN+rVV10 by independent particles, moved to HSE06's gap, without excitons, local fields, phonons or spin–orbit coupling", "program": "our DFT code", "known_error": "We have no test with 4f electrons held in the core, and in our tests on 54 other crystals with direct gaps over 1.2 eV, it missed the refractive index measured below the gap by 3% on average."}, "notes": ["Local fields would lower the index and the absorption most for light polarised perpendicular to its layers. In our tests on four layered semiconductors, that index less the one within the layers was 0.2 to 0.6 too high, so a large birefringence may be half the real one, and a small one many times too small or of the wrong sign. The 4f electrons of Sm are held in the core, so every transition from or to them is missing, and the real crystal can absorb light below these onsets.", "Coordinates of k are in the reciprocal axes of the conventional cell.", "The remaining notes are on the crystal's structure and ground state.", "Sm is calculated as trivalent, with its 4f electrons held in the core, so their moment and levels are left out. Its PAW file is pslibrary's, regenerated with an added f projector that was set by agreement with VASP.", "Sm's empty 4f level may really lie below the conduction band, and narrow the gap.", "The gap in r²SCAN+rVV10 is usually too narrow, unless a real 4f level lies inside it."], "caution": "The crystal's structure or ground state is in some doubt; see the notes after the results.", "values": {"refractive_index_at_long_wavelengths": 1.73, "electronic_permittivity": 2.98, "refractive_index_at_589_nm": 1.75, "refractive_index_at_589_nm_by_polarisation": {"along a": 1.75, "along b": 1.77, "along c": 1.72}, "birefringence_at_long_wavelengths": 0.047, "birefringence_at_589_nm": 0.05, "abbe_number": 44, "onset_of_direct_absorption_at_1_per_μm_eV": 6.08, "onset_above_band_gap_eV": 0.08, "onset_of_direct_absorption_at_10_per_μm_eV": 6.33, "direct_absorption_at_589_nm_per_μm": 0, "efficiency_of_an_ideal_solar_cell_0.5_μm_thick_by_direct_absorption_percent": 0.0}, "structure": {"cell": {"a": 6.717, "b": 6.994, "c": 16.062}, "sites": [["Sm", "4a", 0.124, 0.1637, 0.2184], ["H", "4a", -0.0469, 0.7154, 0.611], ["H", "4a", -0.0114, 0.9022, 0.9507], ["H", "4a", 0.0506, 0.473, 0.087], ["H", "4a", 0.1106, 0.2857, 0.0357], ["H", "4a", 0.2159, 0.0785, 0.9137], ["Se", "4a", 0.136, 0.368, 0.4237], ["Se", "4a", 0.1562, 0.3262, 0.7254], ["O", "4a", 0.0282, 0.8417, 0.7034], ["O", "4a", 0.0773, 0.9703, 0.1052], ["O", "4a", 0.0567, 0.2824, 0.5226], ["O", "4a", 0.1285, 0.355, 0.0882], ["O", "4a", 0.0972, 0.1398, 0.9358], ["O", "4a", 0.1321, 0.1568, 0.3719], ["O", "4a", 0.1918, 0.4883, 0.254], ["O", "4a", 0.1924, 0.8434, 0.2688]], "relaxed_in": "r²SCAN+rVV10", "starting_structure": "a measured one from the Crystallography Open Database"}, "ground_state": {"method": "r²SCAN+rVV10", "program": "our DFT code", "energy_above_hull_meV_per_atom": 6, "magnetic_order_without_4f_moments": "none"}, "notes_on_the_results": {"notes": ["Every transition is moved up by 1.08 eV, which makes the least direct gap 6.04 eV, as in HSE06. The band gap in HSE06 is 6.00 eV, and without phonons nothing is absorbed between the two.", "The transition across r²SCAN+rVV10's least direct gap, at a point near k = (0, 0.39, 0.08), is weak: its Kane energy 2|p|²/m is 0.03 eV, as a mean over polarisations (0.02 along a, 0.05 along b and 0.03 along c). Several states lie at each end, and the Kane energy is summed over those at one end. The first transition at that point whose mean Kane energy is 1 eV or more lies 0.42 eV higher.", "Some polarisation reaches 1 per μm at 6.06 eV, and at 6.18 eV all of them do, a spread of 0.12 eV. By axis, it is first reached at 6.18 eV along a, 6.06 eV along b and 6.09 eV along c.", "Up to 13 eV, the mean ε₂, smoothed by 0.1 eV, has peaks of 3.0 at 7.0 eV, 2.8 at 8.0 eV, 3.0 at 9.0 eV and 3.2 at 11.4 eV.", "The onsets share the error of HSE06's gap. In our tests on crystals other than halides to which it gave 4 to 6 eV, HSE06 missed 14 measured band gaps by 0.4 eV on average, nearly always too narrow, and 28 edges of absorption by as much, either way.", "The remaining notes are on the crystal's structure and ground state.", "The crystal's relaxation moved far from the starting structure.", "Started from a learned potential's guess instead, DFT relaxes the crystal into another form, with space group P2_12_12_1 and 11.63 Å³ per atom, which is 16 meV per atom lower, and which the energy above the hull doesn't count."]}, "run_times": {"this_property": ["Our DFT code, HSE06 single point with band energies (64 atoms, 8 k-points, bands at 5 k-points): 4.7 min on 32 vCPUs (AMD EPYC).", "Our DFT code, r²SCAN+rVV10 single point with independent-particle optics (64 atoms, 24 k-points, 383 bands, k·p interpolation between the k-points): 4.6 min on 16 vCPUs (Intel Xeon).", "Our DFT code, r²SCAN+rVV10 single point with independent-particle optics (64 atoms, 24 k-points, 1 k-point for the optics, 131 empty bands): 60 s on 16 vCPUs (AMD EPYC).", "Together these used 4.0 vCPU-hours."]}}